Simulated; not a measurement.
{"formula": "VSnSb", "space_group": "Fddd", "property": "Mössbauer parameters", "of": {"nucleus": "119Sn"}, "method": {"name": "r²SCAN", "program": "dft", "known_error": "In our tests its isomer shifts missed 27 measured ones by 0.12 mm/s on average, and its splittings were typically a quarter off, and too large for tin(II)."}, "notes": ["The parameters are for atoms at rest. Velocities are for the γ ray of 23.87 keV. The splitting has the sign of eQVzz, for the excited level's tabulated quadrupole moment Q of −132 mb (Stone, IAEA, INDC(NDS)-0833, 2021).", "The hyperfine field rests on the calculated magnetic order, leaves out its orbital and dipolar parts, and isn't given as a value. At Sb in Pd₂MnSb it was 15% too large (Phys. Rev. C 13, OSTI 7362589).", "The isomer shift is against CaSnO₃ or SnO₂, from the density at the nucleus by a straight line that is fitted to the measured shifts of 27 sites. How well it ranks similar crystals hasn't been tested.", "Spin–orbit coupling is left out, which can move the gradients at and beside Sn and Sb. In our tests it moved some heavy elements' by next to nothing, and Bi's in Bi₂Se₃ by over half.", "The gradients are those of the magnetic state, whose order, uneven filling of the orbitals or slight distortion can give a site a gradient or an asymmetry that the structure's symmetry forbids.", "The remaining notes are on the crystal's structure and ground state.", "r²SCAN puts grey tin, the reference for Sn, about 0.1 eV per atom too far below white tin, the metal (against the real difference in Mehl et al., arXiv:2010.07168). So a metal's formation energy can be about 0.1 eV too high for each Sn atom, as our fit to measured intermetallics also finds, with a wide scatter. That changes its energy above the hull only where elemental Sn is a competing phase.", "r²SCAN can give a metal moments that are too large, or that the real one lacks, and can choose the wrong order."], "structure": {"origin_choice": 2, "cell": {"a": 5.372, "b": 9.464, "c": 19.139}, "sites": [["V", "16g", 0.125, 0.125, 0.2513], ["Sn", "16f", 0.125, 0.2912, 0.125], ["Sb", "16g", 0.125, 0.125, 0.5478]], "relaxed_in": "r²SCAN", "starting_structure": "a calculated one from the Open Quantum Materials Database"}, "values": {"sites": {"Sn": {"isomer_shift_mm_per_s": 2.15, "quadrupole_splitting_mm_per_s": 1.78, "Vzz_1e21_V_per_m2": -21.2, "asymmetry": 0.23, "Vzz_axis": "at 21° to its shortest bond (to V)", "contact_hyperfine_field_T": null}}}, "ground_state": {"method": "r²SCAN", "program": "dft", "energy_above_hull_meV_per_atom": 91, "magnetic_order": "antiferromagnetic"}, "notes_on_the_results": {"notes": ["At Sn the calculation gives a contact hyperfine field of size 0.7 T.", "By Löwdin's projections, Sn's valence shell holds 1.52 s and 2.70 p electrons, of which the p orbital along the axis of Vzz holds 1.07 electrons, and the two across it 0.82 each on average. These counts move charge from anions to cations, so they compare only between sites with like neighbours, and to about 0.03 electron. In our tests such counts followed large changes of a gradient, but not always those of about 10%. In a few test crystals an s electron was worth about +3.6 mm/s of shift, and a p electron −0.4."]}, "run_times": {"this_property": ["r²SCAN single point with electric field gradients, 2 runs (12 atoms, spin-polarised): 2.2 min (768 k-points) and 2.7 min (384 k-points) on 16 vCPUs.", "r²SCAN single point (12 atoms, 384 k-points, spin-polarised): 4.4 min on 16 vCPUs (Intel Xeon).", "Together these used 2.5 vCPU-hours."]}}